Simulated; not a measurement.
{"title": "GaCl₃(g) → GaCl₂* + Cl*, at the two atoms of one dimer (bare Si and bare Si) on otherwise Cl-covered Si(001)-2×1", "sort": "dissociative adsorption", "process": "epitaxy on Si from the vapour, or its doping, pretreatment or contamination", "equation": "GaCl₃(g) → GaCl₂* + Cl*", "surface": "Cl-covered Si(001)-2×1: rows of dimers, eight to a cell. Each dangling bond bears Cl, except at the reacting site. The site is the two atoms of one dimer (Si and Si), which are bare. What it costs to uncover a site isn't counted. In the equation, * marks a group on the surface.", "molecules": ["gallium trichloride"], "series": [{"series": "dissociative adsorption, as the cover of the other sites changes (reaction: GaCl₃(g) → GaCl₂* + Cl*; crystal: Si; face: (001)-2×1; at the two atoms of one dimer (bare Si and bare Si))", "what_changes": "the cover of the other sites", "here": "Cl"}, {"series": "dissociative adsorption, as the reaction changes (crystal: Si; face: (001)-2×1; cover of the other sites: Cl; at the two atoms of one dimer (bare Si and bare Si))", "what_changes": "the reaction", "here": "GaCl₃(g) → GaCl₂* + Cl*"}, {"series": "dissociative adsorption, as the crystal changes (reaction: GaCl₃(g) → GaCl₂* + Cl*; face: (001)-2×1; cover of the other sites: Cl; site: the two atoms of one dimer)", "what_changes": "the crystal", "here": "Si, at the two atoms of one dimer (bare Si and bare Si)"}], "method": {"slab": "The slab has 7 atomic layers, and was built at the bulk's r²SCAN+rVV10 lattice constants. Its lowest two layers are held, as is the underside's ending of H. The top's reconstruction and cover were chosen, and weren't tested against others. For this record DFT relaxed all but the 64 held atoms of the slab's 158 (Si₁₁₂H₃₂Cl₁₄), in a periodic cell of 15.37 by 15.37 Å at 90° (2.36 nm²) that is 27.5 Å high.", "dft": "Plane-wave PAW DFT in our DFT code, with a cutoff of 510 eV (around which the plane waves fade out), the single k-point (0.25, 0.25), Gaussian smearing of 0.02 eV and a dipole correction. Each gas is one molecule in a box, at the same cutoff. Structures were converged on r²SCAN+rVV10's own forces, to 0.03 eV/Å unless a doubt says otherwise, by our optimiser, in which a learned potential only chooses the next point. Each energy is then a single point with a search for lower electronic states, magnetic ones included. The values in HSE06-D3(BJ), rev-vdW-DF2 and RPBE are such single points on r²SCAN+rVV10's structures, and not those methods' own minima or saddles. RPBE has no dispersion term, so can put a state that dispersion binds, as it does a large adsorbed molecule, far too high.", "search": "Paths were searched with the potential PET-MAD (PET-MAD-S 1.6, learned from r²SCAN without spin), with D3(BJ) added. From 2 choices of reacting atoms it relaxed 102 poses with the bonds half made, tried to climb from 11 of them to saddles, and drove the bonds from 10 other starts, and found 10 paths, repeats included. 3 of the lowest paths were then tried in DFT. The record gives one that runs downhill from the gas if there is one, and otherwise the lowest, preferring those without side reactions. Each saddle has a negative curvature in DFT, and was followed down on both sides. A lower path, or another reaction altogether, may exist. Any barrier between the gas and the path's start wasn't searched for in DFT.", "clusters": "A value “on a cluster” is the slab's in HSE06-D3(BJ), plus the named method's less HSE06-D3(BJ)'s on H13Cl4GaSi11, which is cut from each structure around the reacting atoms, with H on its 13 cut bonds. A gas is its own cluster. Those runs are our DFT code's, all-electron and scalar-relativistic, with the functionals in x2c-TZVPPall with added diffuse functions, and with no counterpoise correction. Whatever the cluster leaves out, such as most of a molecule's binding by dispersion, stays the hybrid's. As a test of the cut, the change from r²SCAN+rVV10 to HSE06-D3(BJ) in the barrier differs by 0.01 eV between cluster and slab, or 1% of that value.", "zero_point_terms": "They are harmonic, from the vibrations of 10 atoms at and around the reacting bonds, with all the others held. Each is for r²SCAN+rVV10's own states, and needn't suit a method whose value is between others.", "warnings": "The optimiser's points go through the program's interface for dynamics, which can warn of a trajectory's energy whenever the search jumps to an unrelated structure. A real change of electronic state at a given structure shows against its single point, and is then listed as a doubt."}, "known_errors": ["This sort of step missed our check against measurements. Against 3 measured activation energies of hydrides' and HCl's sticking on Si(001) and Ge(001), with zero-point terms added and the lowest of our mechanisms for each, r²SCAN+rVV10 was off by 0.33 eV on average (98% of their mean size), and too low in each. On the same structures the error was 0.26 eV (77%) in HSE06-D3(BJ), 0.21 eV (62%) in rev-vdW-DF2, 0.19 eV (57%) in RPBE. An apparent activation energy of sticking is only a rough measure of the saddle's energy from the gas.", "In 94 random steps of this kind, a second search with two to four times the tries found a path more than 0.1 eV lower, or one with no barrier, in 6, where barriers averaged 1.0 eV. Six slower ones hadn't ended, and neither search can find a mechanism that wasn't among its routes.", "On our structures, mostly of non-metals, VASP's single points repeated 133 of r²SCAN+rVV10's barriers to 0.008 eV on average (1% of their mean size), and 159 reaction energies to 0.012 eV (1%). A finer k-mesh moved such values by under 0.01 eV on average (under 1%), and by 0.17 eV at most.", "Energies are electronic ones, extrapolated to no smearing, with no zero-point, thermal or entropy terms and no spin–orbit coupling. They hold for this slab and coverage, and the slab's size wasn't varied for this case."], "doubts": ["Some of these results are doubtful; see the notes after them."], "reacting_bonds": {"site_and_mechanism": "GaCl₂ goes to a surface Si atom and Cl to the other", "bonds_to_form": ["Ga159–Si12", "Cl160–Si11"], "bonds_to_break": ["Ga159–Cl160"]}, "outcome": "One saddle was found on the path.", "values": [{"quantity": "barrier", "definition": "The energy of the saddle less that of the path's start.", "eV": {"r²SCAN+rVV10": 0.51, "HSE06-D3(BJ)": 0.47, "rev-vdW-DF2": 0.43, "RPBE": 0.23, "ωB97M-V on a cluster": 0.48}, "agreement": "The slab's 3 methods with dispersion span 0.08 eV, or 16% of r²SCAN+rVV10's value.", "zero_point_term_to_add_eV": {"r²SCAN+rVV10": -0.01}}, {"quantity": "saddle's energy from the gas", "definition": "The energy of the saddle less that of the reactants apart. It's negative where the saddle lies below the gas's level.", "eV": {"r²SCAN+rVV10": -0.59, "HSE06-D3(BJ)": -0.75, "rev-vdW-DF2": -0.58, "RPBE": 0.15, "ωB97M-V on a cluster": -0.73}, "agreement": "The slab's 3 methods with dispersion agree on the sign, and span 0.17 eV, or 29% of r²SCAN+rVV10's value. RPBE, without dispersion, has the opposite sign to r²SCAN+rVV10.", "zero_point_term_to_add_eV": {"r²SCAN+rVV10": 0.02}}, {"quantity": "reverse barrier", "definition": "The energy of the saddle less that of the path's end.", "eV": {"r²SCAN+rVV10": 1.85, "HSE06-D3(BJ)": 1.82, "rev-vdW-DF2": 1.65, "RPBE": 1.4, "ωB97M-V on a cluster": 1.79}, "agreement": "The slab's 3 methods with dispersion span 0.20 eV, or 11% of r²SCAN+rVV10's value.", "zero_point_term_to_add_eV": {"r²SCAN+rVV10": -0.03}}, {"quantity": "adsorption energy", "definition": "The energy of the path's start less that of the reactants apart. It's negative where the gas binds. In that state Si11–Cl160 formed already, though none of the step's bonds has parted. Only places near the reacting sites were searched.", "eV": {"r²SCAN+rVV10": -1.1, "HSE06-D3(BJ)": -1.22, "rev-vdW-DF2": -1.01, "RPBE": -0.08, "ωB97M-V on a cluster": -1.21}, "agreement": "The slab's 3 methods with dispersion agree on the sign, and span 0.21 eV, or 19% of r²SCAN+rVV10's value. RPBE, without dispersion, has the same sign as r²SCAN+rVV10.", "zero_point_term_to_add_eV": {"r²SCAN+rVV10": 0.03}}, {"quantity": "reaction energy", "definition": "The energy of the path's end less that of the reactants apart. It's negative where the step releases energy. The product is the minimum in which this path ends, and may not be the lowest.", "eV": {"r²SCAN+rVV10": -2.44, "HSE06-D3(BJ)": -2.57, "rev-vdW-DF2": -2.23, "RPBE": -1.25, "ωB97M-V on a cluster": -2.52}, "agreement": "The slab's 3 methods with dispersion agree on the sign, and span 0.34 eV, or 14% of r²SCAN+rVV10's value. RPBE, without dispersion, has the same sign as r²SCAN+rVV10.", "zero_point_term_to_add_eV": {"r²SCAN+rVV10": 0.04}}, {"quantity": "reaction energy to the lowest product found", "definition": "The same equation's energy, to the lowest product of a separate search over sites and conformers, which a learned potential proposed and DFT relaxed. No path to that product was calculated. This case's series take this value. Its route or site, before it relaxed: GaCl₂ goes to a surface Si atom and Cl to the other. In it Si11 is bonded to Cl160, Si23, Si27 and Si12; Si12 is bonded to Si24, Si28, Ga159 and Si11; Ga159 is bonded to Cl162, Cl161 and Si12; Cl160 is bonded to Si11.", "eV": {"r²SCAN+rVV10": -2.62, "HSE06-D3(BJ)": -2.76, "rev-vdW-DF2": -2.41, "RPBE": -1.48}, "agreement": "The slab's 3 methods with dispersion agree on the sign, and span 0.35 eV, or 13% of r²SCAN+rVV10's value. RPBE, without dispersion, has the same sign as r²SCAN+rVV10."}], "rate_constants": {"about": "log₁₀ of rates in s⁻¹ over one saddle at one site, by harmonic transition-state theory. Each takes its method's energies, and r²SCAN+rVV10's quantum vibrations of the atoms that the zero-point terms cover, with those under 50 cm⁻¹ raised to that. The spread is that of the methods with dispersion. It isn't the whole error, since tunnelling, other paths, anharmonic motion and the other atoms' entropy are left out. None is given where a barrier is too low for the theory, or from a molecule that the method binds by under 3kT. They haven't been checked against measurements, and aren't rates of growth or etching.", "tables": [{"of": "From the gas over the saddle. It's for a free site and an ideal gas at 1 Torr, and holds while adsorbed molecules mostly desorb again. None is given where they would mostly fill the site.", "rates": [{"celsius": 600, "log10_per_second": {"r²SCAN+rVV10": 4.2, "HSE06-D3(BJ)": null, "rev-vdW-DF2": 4.1, "RPBE": -0.1, "ωB97M-V on a cluster": null}}, {"celsius": 800, "log10_per_second": {"r²SCAN+rVV10": 3.7, "HSE06-D3(BJ)": null, "rev-vdW-DF2": 3.7, "RPBE": 0.3, "ωB97M-V on a cluster": 4.4}}, {"celsius": 1000, "log10_per_second": {"r²SCAN+rVV10": 3.4, "HSE06-D3(BJ)": 4.1, "rev-vdW-DF2": 3.4, "RPBE": 0.5, "ωB97M-V on a cluster": 4.0}, "spread_in_decades": 0.7}]}, {"of": "From the path's start over the saddle. The molecule can desorb instead, so this doesn't rank gases by how readily they react.", "rates": [{"celsius": 400, "log10_per_second": {"r²SCAN+rVV10": 9.2, "HSE06-D3(BJ)": 9.4, "rev-vdW-DF2": 9.7, "RPBE": null, "ωB97M-V on a cluster": 9.4}, "spread_in_decades": 0.5}, {"celsius": 600, "log10_per_second": {"r²SCAN+rVV10": 10.0, "HSE06-D3(BJ)": 10.2, "rev-vdW-DF2": 10.5, "RPBE": null, "ωB97M-V on a cluster": 10.2}, "spread_in_decades": 0.5}, {"celsius": 800, "log10_per_second": {"r²SCAN+rVV10": 10.6, "HSE06-D3(BJ)": 10.7, "rev-vdW-DF2": 10.9, "RPBE": null, "ωB97M-V on a cluster": 10.7}, "spread_in_decades": 0.3}, {"celsius": 1000, "log10_per_second": {"r²SCAN+rVV10": 11.0, "HSE06-D3(BJ)": 11.1, "rev-vdW-DF2": 11.3, "RPBE": null, "ωB97M-V on a cluster": 11.1}, "spread_in_decades": 0.3}]}, {"of": "Backwards from the path's end over the saddle.", "rates": [{"celsius": 400, "log10_per_second": {"r²SCAN+rVV10": -0.9, "HSE06-D3(BJ)": -0.7, "rev-vdW-DF2": 0.6, "RPBE": 2.4, "ωB97M-V on a cluster": -0.4}, "spread_in_decades": 1.5}, {"celsius": 600, "log10_per_second": {"r²SCAN+rVV10": 2.3, "HSE06-D3(BJ)": 2.5, "rev-vdW-DF2": 3.4, "RPBE": 4.8, "ωB97M-V on a cluster": 2.6}, "spread_in_decades": 1.1}, {"celsius": 800, "log10_per_second": {"r²SCAN+rVV10": 4.2, "HSE06-D3(BJ)": 4.4, "rev-vdW-DF2": 5.2, "RPBE": 6.3, "ωB97M-V on a cluster": 4.5}, "spread_in_decades": 1.0}, {"celsius": 1000, "log10_per_second": {"r²SCAN+rVV10": 5.6, "HSE06-D3(BJ)": 5.7, "rev-vdW-DF2": 6.4, "RPBE": 7.4, "ωB97M-V on a cluster": 5.9}, "spread_in_decades": 0.8}]}]}, "notes": ["The first search's path had its top at -0.59 eV from the reactants apart in r²SCAN+rVV10, and a saddle at which none of the step's bonds was clearly changing. So the search was repeated from another seed. That gave a path whose saddles and end reach -0.59 eV, and whose last energy, with any further reactions, is -2.44 eV. It was less sound or not clearly better, so this record gives the first. The first's last energy is -2.44 eV.", "HSE06-D3(BJ)'s values, and those on a cluster that build on them, are less sure, since the program warned of the surface before the step (dispersion reference change)."], "states": {"about": "All of these are r²SCAN+rVV10's, unless a key names another method. An atom's number is its place in the cell, and a bonded neighbour is any atom within about 1.3 times the sum of the covalent radii, which at a saddle can be a mere contact. Energies count from the surface before the step, with any arriving gas far away. An imaginary wavenumber is from DFT's curvature along a direction that the optimiser's model gave, so its size is a lower limit. Bader's charges are left out where their basins were doubtful, and on a slab with covalent bonds between like atoms, where their signs can mislead. Löwdin's are on another scale, and are too positive by the electrons that their orbitals miss, as their mean shows. A slab's gap and edges are those of the whole thin slab at its k-points, surface states and underside included, so they aren't the material's own. Those points omit Γ, so they can overstate even the slab's gap, and serve only to compare states. Where a molecule has no bound empty level, its LUMO is a state of its box. The dipole is the whole cell's, and is positive where its positive end is on top.", "in_order": [{"state": "the surface before the step", "is": "a minimum", "bonded_neighbours_Å": {"Si11": "Si12 2.30, Si27 2.38, Si23 2.38", "Si12": "Si11 2.30, Si28 2.33, Si24 2.33"}, "loewdin_charges_e": {"Si11": -0.08, "Si12": 0.24, "mean of all atoms": 0.04}, "gap_eV": {"r²SCAN+rVV10": 1.18, "HSE06-D3(BJ)": 1.57}, "band_edges_from_the_vacuum_eV": {"r²SCAN+rVV10": {"highest_filled": -6.08, "lowest_empty": -4.9}, "HSE06-D3(BJ)": {"highest_filled": -6.34, "lowest_empty": -4.77}}, "dipole_e_Å": -1.12}, {"state": "the arriving gas", "is": "a molecule of GaCl₃", "lengths_Å": {"Ga159–Cl160": 2.1}, "bonded_neighbours_Å": {"Ga159": "Cl160 2.10, Cl161 2.10, Cl162 2.10", "Cl160": "Ga159 2.10"}, "loewdin_charges_e": {"Ga159": 0.85, "Cl160": -0.21, "mean of all atoms": 0.05}, "homo_lumo_gap_eV": {"r²SCAN+rVV10": 5.66, "HSE06-D3(BJ)": 6.6}}, {"state": "the path's start", "is": "a minimum", "energy_eV": -1.1, "lengths_Å": {"Ga159–Si12": 4.61, "Cl160–Si11": 2.3, "Ga159–Cl160": 2.29}, "bonded_neighbours_Å": {"Si11": "Cl160 2.30, Si27 2.35, Si23 2.36, Si12 2.40", "Si12": "Si28 2.40, Si11 2.40, Si24 2.40", "Ga159": "Cl161 2.10, Cl162 2.11, Cl160 2.29, Cl157 2.38", "Cl160": "Ga159 2.29, Si11 2.30"}, "loewdin_charges_e": {"Si11": 0.29, "Si12": -0.14, "Ga159": 0.72, "Cl160": -0.09, "mean of all atoms": 0.04}, "gap_eV": {"r²SCAN+rVV10": 1.36, "HSE06-D3(BJ)": 1.77}, "dipole_e_Å": -1.05, "other_bonds_since_the_reactants": "Cl157–Ga159 formed"}, {"state": "the saddle", "is": "a saddle", "energy_eV": -0.59, "lengths_Å": {"Ga159–Si12": 4.13, "Cl160–Si11": 2.47, "Ga159–Cl160": 2.19}, "angles_deg": {"Cl160–Ga159–Si12": 69, "Ga159–Cl160–Si11": 114}, "imaginary_wavenumber_per_cm": 25, "bonded_neighbours_Å": {"Si11": "Si27 2.35, Si23 2.35, Si12 2.37, Cl160 2.47", "Si12": "Si11 2.37, Si28 2.39, Si24 2.39", "Ga159": "Cl161 2.08, Cl162 2.09, Cl160 2.19", "Cl160": "Ga159 2.19, Si11 2.47"}, "loewdin_charges_e": {"Si11": 0.27, "Si12": -0.16, "Ga159": 0.81, "Cl160": -0.09, "mean of all atoms": 0.04}, "gap_eV": {"r²SCAN+rVV10": 1.44, "HSE06-D3(BJ)": 1.85}, "dipole_e_Å": -0.73}, {"state": "the path's end", "is": "a minimum", "energy_eV": -2.44, "lengths_Å": {"Ga159–Si12": 2.42, "Cl160–Si11": 2.1, "Ga159–Cl160": 2.95}, "bonded_neighbours_Å": {"Si11": "Cl160 2.10, Si23 2.35, Si27 2.35, Si12 2.41", "Si12": "Si24 2.38, Si28 2.38, Si11 2.41, Ga159 2.42", "Ga159": "Cl162 2.13, Cl161 2.13, Si12 2.42", "Cl160": "Si11 2.10"}, "loewdin_charges_e": {"Si11": 0.38, "Si12": -0.05, "Ga159": 0.54, "Cl160": -0.16, "mean of all atoms": 0.04}, "gap_eV": {"r²SCAN+rVV10": 1.84, "HSE06-D3(BJ)": 2.31}, "dipole_e_Å": -1.44}]}, "structures": {"about": "Positions in Å of the reacting groups and the atoms that hold them, with the vacuum along +z. The slab is periodic in its plane, so two bonded atoms may be printed a cell apart. The minima and saddles are r²SCAN+rVV10's.", "the path's start": "Si11 8.65 7.69 14.82; Si12 11.00 7.69 15.34; Si23 7.81 5.76 13.76; Si24 11.41 5.88 13.82; Si27 7.81 9.58 13.70; Si28 11.42 9.48 13.81; Cl157 7.68 11.46 16.91; Ga159 7.82 9.45 18.18; Cl160 7.37 7.73 16.73; Cl161 9.78 9.24 18.89; Cl162 6.11 9.64 19.40", "the saddle": "Si11 8.69 7.69 14.73; Si12 11.00 7.70 15.29; Si23 7.80 5.75 13.75; Si24 11.41 5.87 13.81; Si27 7.81 9.62 13.73; Si28 11.41 9.51 13.79; Cl157 7.79 11.41 16.92; Ga159 8.58 8.21 18.60; Cl160 7.40 7.69 16.83; Cl161 10.33 7.15 18.99; Cl162 7.60 9.47 19.93", "the path's end": "Si11 8.39 7.69 14.91; Si12 10.79 7.69 15.08; Si23 7.78 5.73 13.77; Si24 11.43 5.78 13.82; Si27 7.78 9.64 13.77; Si28 11.43 9.60 13.82; Cl157 7.72 11.55 16.93; Ga159 10.60 7.69 17.49; Cl160 7.72 7.68 16.90; Cl161 10.46 5.96 18.72; Cl162 10.44 9.43 18.71"}, "notes_on_the_results": {"doubts": ["At the saddle none of the step's own bonds is clearly forming or breaking: each is either well beyond a bond's length or little changed by the unstable mode, in which Cl161 moves most. So it's either a very loose saddle or that of another motion on the way, such as a group's turning. Values that rest on it are this path's, and a better path may lie lower."]}, "run_times": ["relaxations with the learned potential PET-MAD and D3(BJ) (158 atoms): 107 s on 8 vCPUs (AMD EPYC).", "search for the step's paths with the learned potential PET-MAD and D3(BJ), 2 runs (162 atoms): 2,892 to 5,222 s each on 16 vCPUs (AMD EPYC).", "r²SCAN+rVV10 relaxation in our DFT code, with the learned potential PET-MAD choosing the steps, 4 runs (158 to 162 atoms): 74 to 276 s each on 16 vCPUs (AMD EPYC, Intel Xeon).", "r²SCAN+rVV10 single point in our DFT code, with a search for lower electronic states, 10 runs (158 to 162 atoms): 112 to 420 s each on 16 vCPUs (AMD EPYC, AMD EPYC 9755, Intel Xeon).", "r²SCAN+rVV10 relaxation of a molecule in our DFT code, with the learned potential PET-MAD choosing the steps (4 atoms): 15 s on 8 vCPUs (AMD EPYC).", "r²SCAN+rVV10 single point of a molecule in our DFT code, with a search for lower electronic states (4 atoms): 17 s on 8 vCPUs (AMD EPYC).", "r²SCAN+rVV10 search for saddles and their ends in our DFT code, with the learned potential PET-MAD choosing the steps, 2 runs (162 atoms): 2,957 to 8,318 s each on 16 vCPUs (AMD EPYC).", "search for the lowest product with the learned potential PET-MAD and D3(BJ) (162 atoms): 214 s on 16 vCPUs (Intel Xeon).", "rev-vdW-DF2 single point in our DFT code, with a search for lower electronic states, 2 runs (158 to 162 atoms): 73 to 210 s each on 16 vCPUs (AMD EPYC, AMD EPYC 9755).", "RPBE single point in our DFT code, with a search for lower electronic states, 2 runs (158 to 162 atoms): 59 to 148 s each on 16 vCPUs (AMD EPYC, AMD EPYC 9755).", "HSE06-D3(BJ) single point in our DFT code, with a search for lower electronic states (162 atoms): 26 s on one H100.", "ωB97M-V single point in our DFT code, with a search for lower electronic states (162 atoms): 87 s on one H100.", "rev-vdW-DF2 single point of a molecule in our DFT code, with a search for lower electronic states (4 atoms): 13 s on 8 vCPUs (AMD EPYC).", "RPBE single point of a molecule in our DFT code, with a search for lower electronic states (4 atoms): 8 s on 8 vCPUs (AMD EPYC).", "HSE06-D3(BJ) single point of a molecule in our DFT code, with a search for lower electronic states (4 atoms): 15 s on 8 vCPUs (AMD EPYC).", "HSE06-D3(BJ) single point in our DFT code, with a search for lower electronic states (158 atoms): 27 s on one H200.", "rev-vdW-DF2 single points on 3 structures in our DFT code, with a search for lower electronic states, 2 runs (162 atoms): 242 to 537 s each on 16 vCPUs (AMD EPYC, Intel Xeon).", "RPBE single points on 3 structures in our DFT code, with a search for lower electronic states, 2 runs (162 atoms): 211 to 279 s each on 16 vCPUs (AMD EPYC).", "HSE06-D3(BJ) single points on 3 structures in our DFT code, with a search for lower electronic states, 2 runs (162 atoms): 2,000 to 4,902 s each on 16 vCPUs (AMD EPYC, Intel Xeon).", "r²SCAN+rVV10 force constants by finite differences in our DFT code, 7 runs (158 to 162 atoms): 429 to 2,159 s each on 16 vCPUs (AMD EPYC, Intel Xeon).", "r²SCAN+rVV10 force constants by finite differences in our DFT code (4 atoms): 50 s on 8 vCPUs (AMD EPYC).", "single points of a molecule or a capped cluster in HSE06-D3(BJ), ωB97M-V, r²SCAN+rVV10, in a triple-zeta basis, in our DFT code, 2 runs (4 to 25 atoms): 9 to 115 s each on 8 vCPUs (AMD EPYC, Intel Xeon).", "single points of a molecule or a capped cluster in HSE06-D3(BJ), ωB97M-V, r²SCAN+rVV10, in a triple-zeta basis, in our DFT code, 3 runs (29 atoms): 48 to 101 s each on 16 vCPUs (AMD EPYC, Intel Xeon)."]}